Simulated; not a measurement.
{"formula": "VMn", "space_group": "Pm-3m", "property": "plasma frequency and Fermi velocity", "method": {"name": "r²SCAN", "program": "The DFT code and BoltzTraP2 26.3.1", "known_error": "In our tests on 28 metals, its plasma frequencies missed the measured ones by 13% in the median and were mostly too high, most of all in the magnets Fe and FeSn, at 1.7 and 2.6 times the measured."}, "notes": ["BoltzTraP2 interpolated the bands from 280 irreducible k-points. The sums over the Fermi surface are at 300 K, without spin–orbit coupling. The plasma frequency is Drude's, unscreened. All electrons are taken to have one mean free path λ, which isn't calculated. Correlations that make electrons heavier are left out.", "These are the figures of the magnetic order that is given, and can change much with that order.", "The remaining notes are on the crystal's structure and ground state.", "r²SCAN can give a metal moments that are too large, or that the real one lacks, and can choose the wrong order.", "r²SCAN's large moments on V made several metals' volumes over 5% too large in our tests."], "caution": "The crystal's structure or ground state is in some doubt; see the notes after the results.", "structure": {"cell": {"a": 2.975}, "sites": [["V", "1a", 0, 0, 0], ["Mn", "1b", 0.5, 0.5, 0.5]], "relaxed_in": "r²SCAN", "starting_structure": "a measured one from the Crystallography Open Database"}, "values": {"plasma_frequency_eV": 4.74, "rms_fermi_velocity_1e5_m_per_s": 4.14, "resistivity_times_mean_free_path_1e-16_ohm_m2": 10.3, "spin_polarisation_of_current_percent": 43}, "ground_state": {"method": "r²SCAN", "program": "dft", "energy_above_hull_meV_per_atom": 0, "magnetic_order": "ferrimagnetic"}, "notes_on_the_results": {"notes": ["The mean plasma frequency is 4.00 eV for the majority spin and 2.54 eV for the minority spin, which add in squares. In these sums the two spins have 0.31 and 0.35 states per eV and atom, with root-mean-square velocities of 5.10 and 3.04 × 10⁵ m/s. With one relaxation time, the current's spin polarisation is 43%, in favour of the majority spin.", "The remaining notes are on the crystal's structure and ground state.", "Its volume ends 8% larger than in the measured structure from which it began, which is beyond the usual error.", "Learned potentials relaxed some other structures of this formula and put them higher, and DFT didn't calculate them, so one may still be lower."]}, "run_times": {"this_property": ["r²SCAN single point with band energies, 3 runs (2 atoms, 8,788 k-points, spin-polarised): from 13 s (bands at 320 k-points) to 24 s (bands at 280 k-points) on 4 vCPUs, summing to 59 s.", "BoltzTraP2, band interpolation and Boltzmann transport, 2 runs (2 atoms, 7 bands): 14 s (110 irreducible k-points) and 14 s (280 irreducible k-points) on 4 vCPUs (Intel Xeon).", "Together these used 5.8 vCPU-minutes."]}}